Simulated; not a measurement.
{"formula": "C14H8Li2O4", "space_group": "P2_1/c", "property": "Seebeck coefficient against doping and temperature", "of": {"carriers": "holes"}, "method": {"name": "Boltzmann equation at a constant relaxation time, on r²SCAN's bands with spin–orbit coupling and without rVV10", "program": "The DFT code and BoltzTraP2 26.3.1", "known_error": "In our only tests with gaps over 1 eV in r²SCAN, on three oxides and TiCoSb, whose gaps reach 2.2 eV, it fell short of all 14 measured coefficients, typically by a third. Our checks add no k-points between the lines that a note describes, so a value can occasionally be off by several times what they show, above all where many bands cross near an edge, as in a supercell."}, "notes": ["Each mass is that of one parabolic band with as many holes and the same conductivity or Seebeck coefficient.", "The values without an axis are for grains of all orientations side by side. In so low a symmetry the axes are the conductivity's principal ones, which are found anew at each doping and temperature.", "While one sign of carrier conducts, the coefficient depends on how the relaxation time changes with energy, and not on its length. The second set of values has scattering in proportion to the density of states, which in doped crystals missed measurements by more, nearly always falling short, and sometimes had the wrong sign.", "The highest power factor is sought among the dopings of 10¹⁷ to 10²¹ per cm³ that give the coefficient the carriers' own sign, and leave the Fermi level within 0.5 eV of the gap.", "Doping only moves the Fermi level in the static crystal's bands, which is crude at 10²¹ per cm³. Phonon drag and polarons are left out, and whether the crystal can be so doped or so heated isn't calculated.", "The remaining notes are on the crystal's structure and ground state.", "The gap in r²SCAN+rVV10 is typically 20 to 30% too narrow, by our tests."], "caution": "Some of these results are doubtful; see the notes after them.", "structure": {"cell": {"a": 12.675, "b": 5.183, "c": 8.044, "beta": 98.77}, "sites": [["Li", "4e", 0.0103, 0.1095, 0.1515], ["H", "4e", 0.2284, 0.5936, 0.4264], ["H", "4e", 0.2566, 0.2007, 0.2049], ["H", "4e", 0.411, 0.6374, 0.3712], ["H", "4e", 0.4411, 0.1575, 0.1579], ["C", "4e", 0.1209, 0.6071, 0.1117], ["C", "4e", 0.2295, 0.5571, 0.0682], ["C", "4e", 0.2751, 0.74, 0.9737], ["C", "4e", 0.2908, 0.1549, 0.6312], ["C", "4e", 0.3794, 0.7152, 0.9451], ["C", "4e", 0.3959, 0.1774, 0.6043], ["C", "4e", 0.4435, 0.5089, 0.0124], ["O", "4e", 0.0782, 0.6788, 0.5666], ["O", "4e", 0.0785, 0.0571, 0.6971]], "relaxed_in": "r²SCAN+rVV10", "starting_structure": "a measured one from the Crystallography Open Database"}, "values": {"net_doping_per_cm3": [1e+18, 1e+19, 1e+20, 1e+21], "seebeck_coefficient_microvolt_per_K": {"300 K": [700, 502, 304, 113], "600 K": [746, 548, 349, 146], "900 K": [774, 575, 377, 175]}, "seebeck_coefficient_with_scattering_by_density_of_states_microvolt_per_K": {"300 K": [654, 455, 258, 69], "600 K": [721, 523, 324, 125], "900 K": [774, 576, 378, 186]}, "seebeck_coefficient_by_axis_microvolt_per_K": {"best conducting": {"300 K": [683, 484, 287, 124], "600 K": [754, 556, 357, 153], "900 K": [793, 594, 396, 198]}, "second": {"300 K": [715, 517, 319, 97], "600 K": [736, 538, 339, 136], "900 K": [753, 554, 355, 149]}, "third": {"300 K": [722, 524, 326, 128], "600 K": [754, 556, 357, 151], "900 K": [766, 568, 368, 162]}}, "conductivity_over_relaxation_time_1e18_per_ohm_m_s": {"300 K": [0.0029, 0.029, 0.28, 2.1], "600 K": [0.0015, 0.015, 0.15, 1.2], "900 K": [0.001, 0.01, 0.098, 0.85]}, "conductivity_over_relaxation_time_by_axis_1e18_per_ohm_m_s": {"best conducting": {"300 K": [0.0042, 0.042, 0.4, 3.0], "600 K": [0.0021, 0.021, 0.21, 1.7], "900 K": [0.0015, 0.015, 0.15, 1.3]}, "second": {"300 K": [0.0038, 0.038, 0.37, 2.7], "600 K": [0.0019, 0.019, 0.19, 1.5], "900 K": [0.0012, 0.012, 0.12, 0.99]}, "third": {"300 K": [0.00076, 0.0076, 0.075, 0.63], "600 K": [0.00044, 0.0044, 0.043, 0.37], "900 K": [0.0003, 0.003, 0.029, 0.25]}}, "fermi_level_below_the_valence_band_top_eV": {"300 K": [-0.16, -0.1, -0.04, 0.03], "600 K": [-0.38, -0.26, -0.14, -0.01], "900 K": [-0.61, -0.43, -0.25, -0.06]}, "conductivity_mass_in_electron_masses": {"300 K": [9.6, 9.7, 10, 13], "600 K": [19, 19, 19, 23], "900 K": [28, 28, 29, 33]}, "seebeck_mass_in_electron_masses": {"300 K": [5.0, 5.0, 4.9, 4.2], "600 K": [3.5, 3.5, 3.5, 2.9], "900 K": [2.9, 2.9, 2.9, 2.6]}, "highest_power_factor_over_relaxation_time_1e10_W_per_m_K2_s": {"300 K": 3.6, "600 K": 2.9, "900 K": 2.7}, "doping_at_that_power_factor_per_cm3": {"300 K": 4e+20, "600 K": 5e+20, "900 K": 7e+20}, "seebeck_coefficient_at_that_power_factor_microvolt_per_K": {"300 K": 188, "600 K": 201, "900 K": 203}, "gap_of_these_bands_eV": 2.94}, "ground_state": {"method": "r²SCAN+rVV10", "program": "dft", "energy_above_hull_meV_per_atom": 144, "magnetic_order": "none"}, "notes_on_the_results": {"notes": ["The holes are so heavy that they may hop rather than move in bands, which the calculation assumes.", "The bands have a gap of 2.94 eV, against a gap of 2.94 eV without spin–orbit coupling.", "The sums count the calculated bands' states within 1.2 eV of the band edges, with BoltzTraP2's limit on the Fermi function's argument (fd._FD_XMAX) set to 60. For the second set, our script finds the mean squared velocity at each energy in bins of 0.005 meV, on up to eight randomly shifted k-meshes.", "BoltzTraP2 interpolated the bands from 1,084 k-points that symmetry leaves distinct, and misses further points near the edges by about 1 meV. The crystal's lattice planes lie up to 12.5 Å apart, so each k-point near a band edge was put on a line of 16 across the zone, at right angles to those planes. As a check, the sums were repeated with lines of half as many, and with a Fourier series that is smoother from one line to the next, each time with other random shifts. That changes the given tables of Seebeck coefficients and conductivities by 1% or less, with a coefficient's size taken as at least 86 μV/K and at most 500."]}, "run_times": {"this_property": ["r²SCAN single point, 2 runs (56 atoms): 8 s (18 k-points) and 14 s (72 k-points) on 16 vCPUs (AMD EPYC).", "r²SCAN single point with band energies, 2 runs (56 atoms, 18 k-points): 9 s (bands at 24 k-points) and 16 s (bands at 62 k-points) on 16 vCPUs (AMD EPYC).", "r²SCAN+SOC single point with band energies, 3 runs (56 atoms, 18 k-points): from 53 s (bands at 25 k-points) to 2.2 min (bands at 104 k-points) on 16 vCPUs (Intel Xeon), summing to 4.1 min.", "r²SCAN+SOC single point with band energies, 5 runs (56 atoms, 18 k-points): from 2.1 min (bands at 188 k-points) to 12 min (bands at 189 k-points) on 16 vCPUs (Intel Xeon), summing to 32 min.", "BoltzTraP2, band interpolation and Boltzmann transport, 3 runs (56 atoms, 18 bands): from 17 s (548 irreducible k-points) to 26 s (1,084 irreducible k-points) on 4 vCPUs (AMD EPYC), summing to 68 s.", "Together these used 9.9 vCPU-hours."]}}